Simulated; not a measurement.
{"formula": "Ca3Ag8Ga3", "space_group": "Immm", "property": "optical response and colour of a metal", "method": {"name": "r²SCAN", "program": "dft", "known_error": "In our tests on 21 metals, its reflectance near 633 nm missed the measured one by 4 percentage points in the median, but by 19 to 28 in copper, TiN and AuAl₂, and in an earlier test by 38 in VN."}, "notes": ["The spectrum is that of independent particles, without local fields or spin–orbit coupling. The free electrons' damping isn't calculated, but taken as 0.1 eV. The transitions between bands are smeared by 0.1 eV, and their lifetimes, which would smooth peaks and dips, are left out.", "A reflectance is a flat surface's at normal incidence, and the colour is that of its mirror reflection in daylight. They and ε are means over polarisations. The film is free-standing and has that mean ε, and the sunlight is AM1.5G. The sphere is far smaller than the wavelength, and a value for a range is a mean over photon energy.", "r²SCAN puts the filled d bands of Ag too high, so any transitions from them begin too low, in a true metal by some tenths of an eV.", "The lowest plasmon is taken as the first energy at which ε₁ rises through zero with an ε₂ under 2, or under 5 if that zero is sharp. The strongest peak of energy loss can lie far higher. Over 8 eV ε₁ often grazes zero, so the plasmon can be many eV wide, and another zero could have counted. Its energy hasn't been tested against measurement."], "values": {"unscreened_plasma_energy_of_free_electrons_eV": 4.72, "least_unscreened_plasma_energy_over_polarisations_eV": 4.06, "polarisation_of_plasmon_and_onset": "along a", "lowest_plasmon_eV": 9.26, "interband_onset_eV": null, "reflectance_percent": {"450 nm": 73, "550 nm": 74, "633 nm": 77, "650 nm": 78}, "permittivity_at_633_nm": {"ε1": -17, "ε2": 12}, "interband_ε2": {"0.5 eV": 111, "0.75 eV": 74, "1 eV": 47, "1.25 eV": 31, "1.5 eV": 20, "2 eV": 11, "3 eV": 4.0, "5 eV": 3.7}, "plasmonic_quality_−ε1/ε2_at_633_nm": 1.4, "colour_CIELAB": {"L*": 89, "a*": 0, "b*": 2, "C*": 2}, "sunlight_absorbed_by_an_opaque_piece_percent": 23, "daylight_through_a_10_nm_film_percent": 33, "width_of_hyperbolic_range_eV": 0.0, "absorption_of_a_small_sphere_in_water_um2_per_um3": {"400 to 700 nm": 23, "700 to 1350 nm": 3.0}, "mean_interband_ε2_from_800_to_2500_nm": 53}, "structure": {"cell": {"a": 4.535, "b": 9.759, "c": 13.183}, "sites": [["Ca", "2a", 0, 0, 0], ["Ca", "4i", 0, 0, 0.3035], ["Ag", "8l", 0, 0.2893, 0.1239], ["Ag", "8l", 0, 0.3595, 0.3323], ["Ga", "2d", 0.5, 0, 0.5], ["Ga", "4h", 0, 0.2065, 0.5]], "relaxed_in": "r²SCAN", "starting_structure": "a calculated one from the Alexandria database"}, "ground_state": {"method": "r²SCAN", "program": "dft", "energy_above_hull_meV_per_atom": 85, "magnetic_order": "none"}, "notes_on_the_results": {"notes": ["The free electrons' plasma energy is 4.72 eV (5.3 along a, 4.8 along b and 4.1 along c). The plasmon is given for light polarised along a, where the crystal conducts best. That polarisation's ε₁ first rises through zero at 5.10 eV, but with an ε₂ of 3.5 that is too damped to count as a plasmon. With such a loss a zero counts only if its width is under a fifth of its energy, and this one's width is 2.38 eV. The lowest zero that is sharp, or has little loss, is the plasmon at 9.26 eV.", "Up to 8 eV, the mean ε₂ of the transitions between bands has a local peak of 4.3 at 5.4 eV. For light polarised along a, the ε₂ of the transitions between bands is already over 1 at 0.3 eV, the lowest energy that is looked at, so no onset is given. A clear window, in which it stays under 1 just above the plasmon, is looked for only where the plasmon lies under 5 eV.", "At 633 nm, depending on the polarisation, it reflects 80% along a, 75% along b and 77% along c, a contrast of 5 points.", "Between 0.5 and 5 eV, a small sphere of it in water absorbs with its most prominent peak at 3.64 eV, where its cross-section for each volume is 121 μm² per μm³ and ε is −3.2 + 2.7i for the polarisation that absorbs most. The sphere's plasmon needs ε₁ near −3.5 and a small ε₂.", "From 5.00 eV to 5.30 eV, ε₁ is negative for one polarisation and positive for another, and that is the widest of several such stretches. But to count as hyperbolic it has to be larger in size than ε₂ in both, and no such range is 0.05 eV wide. Within that stretch it comes nearest at 5.16 eV, where ε is 0.15 + 3.6i along a, 0.30 + 4.1i along b and −0.97 + 4.1i along c."]}, "run_times": {"this_property": ["r²SCAN single point with independent-particle optics (14 atoms, 288 k-points, 144-point k-mesh for the optics, 212 bands, k·p interpolation between the k-points): 54 s on 16 vCPUs (Intel Xeon)."]}}